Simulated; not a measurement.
{"formula": "Ba3Si6O9N4", "space_group": "P3", "property": "large polarons", "method": {"name": "r²SCAN, by Fröhlich's model and Feynman's solution of it, from the band masses, the Born charges and the vibrations at Γ", "program": "dft", "known_error": "In our tests on six simple semiconductors and halides, the electrons' coupling lay within 20% of the value that follows from measurements in five (listed by Devreese, arXiv:cond-mat/0004497) and was half of it in CuCl (whose measured phonon we took from memory), and holes, edges of d or f bands and compounds of Pb, Bi or Po weren't tested."}, "notes": ["Masses are in electron masses, at the polar phonons' energy from each band edge, and α is the Fröhlich coupling. The model leaves out short-range forces, which can trap a carrier whatever its α.", "Here k is in the reciprocal vectors of the cell that is given.", "The remaining notes are on the crystal's structure and ground state.", "The gap in r²SCAN is typically 20 to 30% too narrow, by our tests."], "caution": "Some of these results are doubtful; see the notes after them.", "values": {"electron_frohlich_coupling": 2.41, "electron_polaron_binding_meV": 131, "electron_polaron_mass_m_e": 0.72, "hole_frohlich_coupling": 8.98, "hole_polaron_binding_meV": null, "hole_polaron_mass_m_e": null, "mean_longitudinal_polar_phonon_meV": 53}, "structure": {"cell": {"a": 7.256, "c": 6.796}, "sites": [["Ba", "1a", 0, 0, 0], ["Ba", "1b", "1/3", "2/3", 0.1277], ["Ba", "1c", "2/3", "1/3", 0.1891], ["Si", "3d", 0.0403, 0.7868, 0.4843], ["Si", "3d", 0.451, 0.0738, 0.6962], ["O", "3d", 0.0097, 0.7205, 0.257], ["O", "3d", 0.1188, 0.4107, 0.5447], ["O", "3d", 0.3924, 0.016, 0.9226], ["N", "1a", 0, 0, 0.5333], ["N", "3d", 0.4251, 0.2942, 0.6319]], "relaxed_in": "r²SCAN", "starting_structure": "a calculated one from the Materials Project"}, "ground_state": {"method": "r²SCAN", "program": "dft", "energy_above_hull_meV_per_atom": 0, "magnetic_order": "none"}, "notes_on_the_results": {"notes": ["ε∞ is 3.12 and ε₀ is 8.80, and 1/ε∞ − 1/ε₀, as a mean over directions, is 0.206. The longitudinal polar modes that screen most lie between 19 and 134 meV. One mean stands for them only roughly.", "Electrons, at Γ: the conductivity mass is 0.45, and α uses ⟨√m⟩² = 0.45. Summed over the polar modes, α is 2.41, and with a mean phonon of 53 meV the length √(ħ/2mω) is 12.7 Å. The polaron is bound by 131 meV, and its mass is 0.72.", "Holes, at a point near k = (0.33, 0.33, 0.27): the conductivity mass is 5.5, and α uses ⟨√m⟩² = 6.2. Summed over the polar modes, α is 8.98, and with a mean phonon of 53 meV the length √(ħ/2mω) is 3.4 Å. The polaron is bound by 603 meV, and its mass is 360. The polaron's binding and mass count as no value, since so strongly coupled a carrier may well trap itself and hop, which a large polaron's model doesn't describe."]}, "run_times": {"this_property": ["r²SCAN DFPT Γ-point phonons, permittivity and Born charges with their ground state (22 atoms, 4×4×4 k-mesh, 4×4×4 k-mesh for the density and further k-points of its own for the field's response): 48 s on 16 vCPUs (AMD EPYC).", "r²SCAN single point with band energies, 2 runs (22 atoms, 4×4×4 k-mesh): 16 s (bands at 77 k-points) and 22 s (bands at 134 k-points) on 16 vCPUs (AMD EPYC).", "r²SCAN single point with band energies (22 atoms, 4×4×4 k-mesh, bands at 1 k-point): 10 s on 4 vCPUs (AMD EPYC).", "Together these used 24 vCPU-minutes."]}}